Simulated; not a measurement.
{"formula": "Ca2Zn4InGa3", "space_group": "P-4m2", "property": "relaxed structure and formation energy", "method": {"name": "r²SCAN", "program": "dft", "known_error": "On alloys and other crystals with few anions or none in our tests, it missed measured formation enthalpies by 0.05 eV per atom and volumes by 1.5% on average. Its competing phases and elements may have used any of our builds. Put on one zero, their energies agreed within 0.13 meV per atom in nine of ten, but about one magnetic run in fifty ended in another state."}, "notes": ["A learned potential took the relaxation's first steps, and DFT finished it. No distortion of lower symmetry was looked for, except any that an order of spins or orbitals brings, so the crystal may be unstable against one.", "The hull is built from a list of measured and predicted phases of these elements, in the same method. Most of those were relaxed by a learned potential and then loosely by DFT, which in a few left the potential's cell as it was.", "The states at the Fermi level are averaged over about 0.1 eV.", "A label such as Zn1 counts that element's sites, in the structure's order.", "Our list of phases has no other structure of this formula, so none was compared."], "values": {"formation_energy_eV_per_atom": -0.375, "energy_above_hull_meV_per_atom": 31, "cohesive_energy_eV_per_atom": 2.47, "band_gap_eV": 0.0, "states_at_fermi_level_per_eV_per_atom": 0.33, "unenhanced_sommerfeld_coefficient_mJ_per_K2_per_mol_of_atoms": 0.77, "density_g_per_cm3": 5.62, "volume_Å3_per_atom": 19.67, "magnetic_order": "none", "dimensions_of_bonding": 3, "is_polar": false, "nearest_neighbours_Å": {"Zn–Ga": 2.44, "Zn–In": 2.68, "Ca–Ga": 3.21}, "neighbours": {"Ca": "6 Ga (4 at 3.21 and 2 at 3.59 Å), 8 Zn (4 at 3.24 and 4 at 3.37 Å) and 2 In at 3.59 Å", "Zn1 and Zn2": "4 Ga at 2.55 Å, 4 Zn at 2.98 Å and 4 Ca at 3.37 Å [distorted cuboctahedron]", "Zn3": "3 Ga (1 at 2.44 and 2 at 2.68 Å), 2 In at 2.68 Å and 4 Ca at 3.24 Å", "In": "4 Zn at 2.68 Å, 4 Ga at 2.98 Å and 4 Ca at 3.59 Å [distorted cuboctahedron]", "Ga1": "4 Zn at 2.68 Å, 4 In at 2.98 Å and 4 Ca at 3.59 Å [distorted cuboctahedron]", "Ga2": "5 Zn (1 at 2.44 and 4 at 2.55 Å) and 4 Ca at 3.21 Å"}, "lowest_mixture_of_other_formulas": [{"formula": "CaZn2Ga2", "space_group": "I4/mmm", "share_of_atoms": 0.579, "formation_energy_eV_per_atom": -0.409, "structure_is_from": "Alexandria"}, {"formula": "Ca4Zn51", "space_group": "R-3", "share_of_atoms": 0.157, "formation_energy_eV_per_atom": -0.196, "structure_is_from": "the Materials Project"}, {"formula": "CaIn2", "space_group": "P6_3/mmc", "share_of_atoms": 0.15, "formation_energy_eV_per_atom": -0.594, "structure_is_from": "the Materials Project"}, {"formula": "CaZnGa3", "space_group": "I-4m2", "share_of_atoms": 0.114, "formation_energy_eV_per_atom": -0.438, "structure_is_from": "Alexandria"}], "energy_above_that_mixture_meV_per_atom": 31}, "structure": {"cell": {"a": 4.22, "c": 11.049}, "sites": [["Ca", "2g", 0, 0.5, 0.2373], ["Zn", "1a", 0, 0, 0], ["Zn", "1b", 0.5, 0.5, 0], ["Zn", "2g", 0, 0.5, 0.6491], ["In", "1c", 0.5, 0.5, 0.5], ["Ga", "1d", 0, 0, 0.5], ["Ga", "2g", 0, 0.5, 0.8697]], "relaxed_in": "r²SCAN", "before_relaxation": {"source": "a calculated one from the Alexandria database", "space_group": "P-4m2", "cell": {"a": 4.269, "c": 11.192}, "sites": [["Ca", "2g", 0, 0.5, 0.2373], ["Zn", "1a", 0, 0, 0], ["Zn", "1b", 0.5, 0.5, 0], ["Zn", "2g", 0, 0.5, 0.6495], ["In", "1c", 0.5, 0.5, 0.5], ["Ga", "1d", 0, 0, 0.5], ["Ga", "2g", 0, 0.5, 0.8695]]}}, "notes_on_the_results": {"notes": ["The formation energy is relative to fcc Ca, hcp Zn, tetragonal In and α-Ga.", "No lower state came from starting with parallel spins."]}, "run_times": {"relaxation_and_ground_state": ["The learned potential PET-MAD, first guess at the structure, which DFT may not use (10 atoms): 16 s on 4 vCPUs (AMD EPYC).", "r²SCAN single point, 5 runs (10 atoms): from 10 s (196 k-points, light settings) to 25 s (196 k-points, spin-polarised, light settings) on 4 vCPUs, summing to 89 s.", "r²SCAN relaxation (10 atoms, 196 k-points, 5 steps): 20 s on 4 vCPUs (AMD EPYC).", "r²SCAN relaxation (10 atoms, 432 k-points, 5 steps): 13 s on 16 vCPUs (AMD EPYC).", "r²SCAN single point with band energies (10 atoms, 256 k-points, bands at 121 k-points): 12 s on 16 vCPUs (AMD EPYC).", "Together these used 15 vCPU-minutes."]}}